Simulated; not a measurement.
{"reaction": "SnH3(NMe2) → SnH2(NMe2) + H", "what": "Loss of H from (dimethylamido)trihydridotin as a radical, in the gas", "ligands": {"NMe2": "dimethylamido"}, "about": "Each species is calculated as one uncharged molecule in vacuum, in its lowest form found, whatever its form in a real solid, liquid or vapour. Molecules are chosen to fill series, and some have never been made.", "series": ["Loss of H from MH3(NMe2) as a radical, in the gas", "Loss of X from Sn(NMe2)X3 as a radical, in the gas", "Loss of H from SnH3Z as a radical, in the gas", "Loss of H from SnHₙ(NMe2)₄₋ₙ as a radical, in the gas"], "method": {"program": "The DFT code, in Gaussian basis sets, with all electrons and scalar relativity (X2C).", "structures": "Shapes, conformers and spins were searched with the learned potential OrbMol-v2. The lowest few of each spin were then relaxed in PBE0-D3(BJ), which also gave the harmonic vibrations. That used x2c-TZVPPall on C and H, and the energies' basis on other atoms.", "energies": "Single points on those structures, each with a search for lower electronic states, in x2c-TZVPPall (quadruple zeta from K on) with added diffuse functions, and with no counterpoise correction. Open shells are unrestricted, and so is a singlet where that lowers it. Each species has the spin that is lowest in ωB97M-V, which is the main method. ωB97M(2) is a double hybrid.", "CCSD(T)": "On restricted Hartree–Fock orbitals, in x2c-TZVPPall, plus MP2's change on going to x2c-QZVPPall with added diffuse functions. Hf to Hg instead have cc-pwCVTZ-PP and cc-pwCVQZ-PP, with core potentials. The valence is correlated, with any shells just under it, and the rest is frozen. It isn't extrapolated to a complete basis.", "thermal_terms": "An ideal gas at 1 bar, of rigid rotors with PBE0-D3(BJ)'s unscaled harmonic vibrations. The entropy of modes under about 100 cm⁻¹ is damped by Grimme's formula. Only one conformer counts, so entropies and free energies of floppy molecules are rough. All the methods share these terms, and the spin–orbit shift.", "charges_and_bond_orders": "Intrinsic charges and spin populations come from the DFT code's own form of intrinsic atomic orbitals, and bond orders are Wiberg–Mayer indices in similar orbitals.", "spin_orbit_coupling": "Its shift is that of self-consistent two-component PBE0, in a triple-zeta basis with spin–orbit core potentials on heavy atoms. A light degenerate radical has its first-order lowering instead, and a free F, Cl or Br atom has its hydride's shift plus that lowering (an atom's from the DFT code's built-in PBE atom)."}, "check_against_measurements": "On 36 measured main-group bond enthalpies (nearly all to H, halogens or alkyls, and none of them to Ga or In), ωB97M-V is off by a mean of 10 kJ/mol (3.1%), and passes the marks that were set beforehand. Its changes between like molecules are 18% off, and 40 of the 40 clear ones have the right sign. The other methods' mean errors are PBE0-D3(BJ) 4.7% on 39, r²SCAN-D4 5.4% on 39, ωB97M(2) 3.3%, CCSD(T) 3.3% on 38. Cases that the two ωB97M functionals were probably fitted to don't count for those.", "check_of_the_search": "Of 139 random reactions that were searched again, with 2.5 times the effort and other random starts, 0 of 263 species and 2 of 32 saddles came out over 4 kJ/mol lower. The largest fall in a barrier was 41 kJ/mol (13%). The reaction enthalpies moved by a mean of 0.1 kJ/mol (0.04%). That leaves out 1 whose repeat hadn't ended.", "products_less_reactants": {"enthalpy_at_298_K_kJ_per_mol": {"ωB97M-V": 297.3, "PBE0-D3(BJ)": 280.3, "r²SCAN-D4": 275.0, "ωB97M(2)": 299.8, "CCSD(T)": 300.6}, "agreement": "The 5 values agree on its sign. They span 26 kJ/mol, or 9% of ωB97M-V's.", "its_parts_kJ_per_mol": {"ωB97M-V electronic energy": 313.0, "spin–orbit shift": -0.2, "PBE0-D3(BJ) zero-point energy": -20.9, "heating to 298 K": 5.4}, "PBE0-D3(BJ)_entropy_at_298_K_J_per_mol_K": 116, "ωB97M-V_Gibbs_energy_at_1_bar_kJ_per_mol": {"298 K": 263, "500 K": 238, "700 K": 213}, "D3(BJ)_dispersion's_part_of_PBE0's_value_kJ_per_mol": 1.3}, "the_broken_bond_in_PBE0-D3(BJ)": {"ligand": "H", "distances_Å": {"Sn–H": 1.721}, "bond_order": 0.9, "relaxed_force_constant_N_per_m": 207, "ligand's_intrinsic_charge_e": -0.17, "ligand's_Bader_charge_e": -0.36, "electronic_energy_to_part_the_unrelaxed_fragments_kJ_per_mol": 302, "their_relaxation_afterwards_kJ_per_mol": {"the rest": -6, "the ligand": 0}}, "ceilings_on_the_rate": {"method": "A rough ceiling, as no path was searched: the equilibrium constant, times the rate at which the two products would rejoin if every collision of hard spheres 5 Å across did so, and at most kT/h. A barrier to rejoining, a change of spin or the need to line up makes the real rate lower, perhaps by powers of ten. It's the forward rate alone, in the high-pressure limit, so a small molecule at a reactor's pressure can be far slower, and a surface far faster. The rates aren't checked against measurements, and an error of 10 kJ/mol changes one 8-fold at 300 °C. The methods share their entropies, whose error can be tenfold too, and isn't in the spread.", "200 °C": {"log10_of_the_rate_per_s": {"ωB97M-V": -16.1, "PBE0-D3(BJ)": -14.2, "r²SCAN-D4": -13.6, "ωB97M(2)": -16.4, "CCSD(T)": -16.5}, "spread_across_methods_in_powers_of_ten": 2.8, "in_ωB97M-V": {"set_by": "the products' parting", "ΔH_kJ_per_mol": 299, "log10_of_the_prefactor_of_exp(−ΔH/RT)_per_s": 16.9}}, "300 °C": {"log10_of_the_rate_per_s": {"ωB97M-V": -10.4, "PBE0-D3(BJ)": -8.8, "r²SCAN-D4": -8.3, "ωB97M(2)": -10.6, "CCSD(T)": -10.7}, "spread_across_methods_in_powers_of_ten": 2.3, "in_ωB97M-V": {"set_by": "the products' parting", "ΔH_kJ_per_mol": 300, "log10_of_the_prefactor_of_exp(−ΔH/RT)_per_s": 17.0}}, "400 °C": {"log10_of_the_rate_per_s": {"ωB97M-V": -6.3, "PBE0-D3(BJ)": -5.0, "r²SCAN-D4": -4.6, "ωB97M(2)": -6.5, "CCSD(T)": -6.6}, "spread_across_methods_in_powers_of_ten": 2.0, "in_ωB97M-V": {"set_by": "the products' parting", "ΔH_kJ_per_mol": 301, "log10_of_the_prefactor_of_exp(−ΔH/RT)_per_s": 17.0}}}, "species": [{"species": "SnH3(NMe2)", "name": "(dimethylamido)trihydridotin", "formula": "C2H9NSn", "spin": "singlet", "starts_relaxed": {"by the learned potential": 16, "by DFT, until clearly higher": 1}, "in_PBE0-D3(BJ)": {"bonds_to_the_centre": [{"ligand": "H", "count": 2, "distances_Å": {"Sn–H": 1.707}, "bond_order": 0.94, "relaxed_force_constant_N_per_m": 221, "ligand's_intrinsic_charge_e": -0.14}, {"ligand": "H", "count": 1, "distances_Å": {"Sn–H": 1.721}, "bond_order": 0.9, "relaxed_force_constant_N_per_m": 207, "ligand's_intrinsic_charge_e": -0.17}, {"ligand": "NMe2", "count": 1, "distances_Å": {"Sn–N": 2.032}, "bond_order": 0.82, "relaxed_force_constant_N_per_m": 263, "ligand's_intrinsic_charge_e": -0.37}], "angles_degrees": {"H–Sn–H": [110, 113], "H–Sn–N": [106, 111]}, "centre's_charge_e": {"intrinsic": 0.82, "Bader": 1.59}, "dipole_moment_D": 0.37, "highest_filled_level_eV": -6.09, "orbital_gap_eV": 5.76, "zero_point_energy_kJ_per_mol": 266.3, "entropy_at_298_K_J_per_mol_K": 350, "strongest_harmonic_infrared_bands_[cm⁻¹,km/mol]": [[682, 188], [707, 140], [1886, 182], [1950, 265], [2942, 210]], "atoms_Å": "Sn 0.000 0.000 0.000; H -0.862 0.688 -1.303; H -1.073 -0.373 1.293; H 1.272 0.993 0.555; C 1.832 -2.340 0.123; N 0.882 -1.676 -0.737; C 0.020 -2.615 -1.414; H 1.364 -2.940 0.922; H 2.456 -3.024 -0.466; H 2.500 -1.616 0.595; H 0.620 -3.299 -2.028; H -0.580 -3.239 -0.730; H -0.668 -2.095 -2.085"}}, {"species": "SnH2(NMe2)", "name": "(dimethylamido)dihydridotin", "formula": "C2H8NSn", "spin": "doublet", "⟨S²⟩_in_ωB97M-V": 0.757, "starts_relaxed": {"by the learned potential": 24, "by DFT, until clearly higher": 1}, "in_PBE0-D3(BJ)": {"bonds_to_the_centre": [{"ligand": "H", "count": 2, "distances_Å": {"Sn–H": 1.736}, "bond_order": 0.94, "relaxed_force_constant_N_per_m": 190, "ligand's_intrinsic_charge_e": -0.14}, {"ligand": "NMe2", "count": 1, "distances_Å": {"Sn–N": 2.047}, "bond_order": 1.0, "relaxed_force_constant_N_per_m": 235, "ligand's_intrinsic_charge_e": -0.22}], "angles_degrees": {"H–Sn–H": [109], "H–Sn–N": [101]}, "centre's_charge_e": {"intrinsic": 0.51, "Bader": 1.12}, "centre's_intrinsic_spin_population": 0.58, "dipole_moment_D": 1.31, "highest_filled_level_eV": -5.5, "orbital_gap_eV": 2.67, "zero_point_energy_kJ_per_mol": 245.4, "entropy_at_298_K_J_per_mol_K": 351, "strongest_harmonic_infrared_bands_[cm⁻¹,km/mol]": [[664, 141], [1786, 199], [1827, 282], [2976, 232], [3021, 76]], "atoms_Å": "Sn 0.000 0.000 0.000; H 1.672 -0.406 0.227; H -0.650 -0.994 -1.267; C -0.279 -0.642 2.961; N -0.843 -0.861 1.655; C -2.252 -1.146 1.694; H -0.759 0.188 3.498; H -0.403 -1.541 3.579; H 0.790 -0.432 2.891; H -2.642 -1.308 0.688; H -2.836 -0.342 2.165; H -2.434 -2.060 2.275"}}, {"species": "H", "name": "hydrogen atom", "formula": "H", "smiles": "[H]", "spin": "doublet", "⟨S²⟩_in_ωB97M-V": 0.75}], "run_times": ["search over shapes, conformers and spins, with the learned potential OrbMol-v2, 2 runs (12 to 13 atoms): 38 to 68 s each on 4 vCPUs (AMD EPYC).", "PBE0-D3(BJ) relaxations and vibrations, in the DFT code, 3 runs (1 to 13 atoms): 4 to 163 s each on 4 vCPUs (AMD EPYC, Intel Xeon).", "single points in four functionals, with PBE0's charges and bond orders, in the DFT code, 3 runs (1 to 13 atoms): 7 to 106 s each on 4 vCPUs (AMD EPYC, Intel Xeon).", "PBE0 single points without and with spin–orbit coupling, in the DFT code, 3 runs (1 to 13 atoms): 3 to 36 s each on 4 vCPUs (AMD EPYC).", "CCSD(T) in a triple-zeta basis, and MP2 in a quadruple-zeta one, in the DFT code, 2 runs (12 to 13 atoms): 49 to 174 s each on 16 vCPUs (AMD EPYC).", "CCSD(T) in a triple-zeta basis, and MP2 in a quadruple-zeta one, in the DFT code (1 atoms): 2 s on 4 vCPUs (AMD EPYC).", "PBE0-D3(BJ) single points of the two unrelaxed fragments, in the DFT code (12 atoms): 6 s on 4 vCPUs (AMD EPYC)."]}